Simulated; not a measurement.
{"formula": "Mn3In2Br8", "space_group": "C2/m", "property": "effective masses", "method": {"name": "r²SCAN+U+rVV10 without spin–orbit coupling or phonons, as the bare bands' conductivity masses, averaged over each edge's carriers at 300 K", "program": "The DFT code and BoltzTraP2 26.3.1"}, "notes": ["A carrier's mass is the harmonic mean over directions.", "The distance to the next band is the least at one k-point, among the states within 0.1 eV of the edge.", "The masses are averaged over magnetic domains.", "Spin–orbit coupling on its heavy atoms can change the masses markedly.", "The moments are held in their order, which a real crystal may have lost at 300 K. Another order, even of nearly the same energy, can halve or double a heavy mass.", "These masses can depend strongly on the U, and with the same U two codes differed by a quarter in one of our tests. Real carriers in such a crystal may hop as small polarons, which are left out.", "The remaining notes are on the crystal's structure and ground state.", "In our tests on five chlorides and bromides, the gap in r²SCAN with a U was up to 1.5 eV too narrow.", "r²SCAN+U+rVV10 can choose the wrong magnetic order, or give one to a crystal that really has none."], "caution": "Some of these results are doubtful; see the notes after them.", "structure": {"cell": {"a": 15.837, "b": 7.842, "c": 6.859, "beta": 106.95}, "sites": [["Mn", "2a", 0, 0, 0], ["Mn", "4h", 0, 0.2591, 0.5], ["In", "4i", 0.2641, 0, 0.8361], ["Br", "4i", 0.0996, 0, 0.3981], ["Br", "4i", 0.3918, 0, 0.5569], ["Br", "8j", 0.0967, 0.24, 0.8924]], "relaxed_in": "r²SCAN+U+rVV10 (U = 1.7 eV on Mn)", "starting_structure": "a calculated one from the Alexandria database"}, "values": {"electron_mass_mₑ": 3.5, "electron_masses_by_direction_mₑ": {"at 9° from the normal to the bc plane": 2.4, "at 9° from c": 3.9, "along b": 5.8}, "electron_density_of_states_mass_mₑ": 4.1, "effective_density_of_conduction_states_at_300_K_per_cm3": 2.1e+20, "distance_to_the_next_conduction_band_of_its_spin_eV": 0.01, "hole_mass_mₑ": 1.5, "hole_masses_by_direction_mₑ": {"along a": 0.93, "along b": 2.1, "normal to the ab plane": 2.2}, "hole_density_of_states_mass_mₑ": 2.3, "effective_density_of_valence_states_at_300_K_per_cm3": 8.6e+19, "distance_to_the_next_valence_band_of_its_spin_eV": 0.01}, "ground_state": {"method": "r²SCAN+U+rVV10", "program": "dft", "energy_above_hull_meV_per_atom": 48, "magnetic_order": "antiferromagnetic"}, "notes_on_the_results": {"notes": ["The magnetic cell is twice as large as the crystal's primitive cell. That folds the bands, so the next band can be the same one, brought from another wavevector."], "on_the_method": {"known_error": "We have no test on magnets or on bands as narrow as its electrons', whose masses depend strongly on the functional and the U, and whose real carriers often hop as small polarons."}}, "run_times": {"this_property": ["r²SCAN+U+rVV10 single point with band energies, 9 runs (26 atoms, 64 k-points, spin-polarised): from 40 s (bands at 2 k-points) to 4.2 min (bands at 160 k-points) on 16 vCPUs, summing to 21 min.", "BoltzTraP2, band interpolation and Boltzmann transport (26 atoms, 26 bands, 637 irreducible k-points): 32 s on 4 vCPUs (AMD EPYC).", "Together these used 5.7 vCPU-hours."]}}